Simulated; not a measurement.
{"formula": "HfO2", "space_group": "P4_2/nmc", "property": "a dopant's or impurity's charge states, levels and formation energy", "of": {"defect": "Li on Hf's site"}, "series": ["Guests on Hf's site in HfO2 (P4_2/nmc)", "Li on Hf's site in different crystals"], "results": {"r²SCAN": {"method": {"name": "r²SCAN supercell at one k-point, searched from several starting structures in PBEsol, corrected for its size, and set against HSE06's band edges, with the energies of the states that are stable or nearly so from a larger supercell of 144 atoms", "program": "VASP 6.6.1 for the supercells and the alignment of the band edges, and our DFT code for the host's permittivities, gap in HSE06 and competing phases, with our own scripts for the search, the relaxations and the size correction", "known_error": "As it's run here, against 16 measured levels of s and p elements on a site (12 in Si or Ge), this method was 0.09 eV off on average, or 7% of the gap (34% at worst), where guessing mid-gap is 31% off. That passed our mark. It gave no value for 2 more. The tests of the method as it's run here weren't blind: the calculation, and our rules for which values count, were refined after results on those cases had been seen, though nothing was fitted to them. Formation energies were checked only for 8 interstitial 3d metals in Si, and were 0.43 eV (16%) from measured ones on average, and mostly too low.", "formation_energies": "They are VASP's, all lowered by 0.14 eV, which is our DFT code's difference from it on single points at a charge of −3, each with its own elements. That is because VASP's PAW files here are lighter. At a charge of +3 the shifted energy still lies about 0.30 eV above our DFT code's."}, "values": {"host_band_gap_in_HSE06_eV": 6.37, "stable_charges": null, "transition_levels": [{"charges": "+3/+2", "above_valence_band_eV": null, "below_conduction_band_eV": null}, {"charges": "+2/+1", "above_valence_band_eV": null, "below_conduction_band_eV": null}, {"charges": "+1/-1", "above_valence_band_eV": 1.49, "below_conduction_band_eV": 4.88}, {"charges": "-1/-3", "above_valence_band_eV": 1.57, "below_conduction_band_eV": 4.79}], "formation_energy_with_fermi_level_at_valence_band_top_eV": {"+3": null, "+2": null, "+1": 2.59, "-1": 5.57, "-2": 7.7, "-3": 8.71}, "formation_energy_with_fermi_level_in_mid_gap_eV": -0.83, "growth_for_these_energies": {"favours_the_defect": "most", "chemical_potentials_from_elements_at_0_K_eV": {"Li": -2.84, "Hf": -9.07}, "in_equilibrium_with": ["O₂ gas at 1000 K and 1 bar", "solid Li₂HfO₃ from the Materials Project"]}, "unpaired_electrons": {"+3": 2, "+2": 1, "+1": 0, "-1": 0, "-3": 0}}, "bader_charges": {"method": "Bader's partition of r²SCAN's density in our DFT code, on VASP's structures and spins, in units of e. They are usually much smaller than formal charges.", "by_the_cell's_charge": {"+3": {"guest": 0.9, "atom_that_it_replaces": 2.74, "nearest_neighbours": [{"element": "O", "count": 4, "mean_charge": -1.02, "in_the_perfect_crystal": -1.37}]}, "+2": {"guest": 0.91, "atom_that_it_replaces": 2.74, "nearest_neighbours": [{"element": "O", "count": 6, "mean_charge": -1.05, "in_the_perfect_crystal": -1.37}]}, "+1": {"guest": 0.91, "atom_that_it_replaces": 2.74, "nearest_neighbours": [{"element": "O", "count": 4, "mean_charge": -1.2, "in_the_perfect_crystal": -1.37}]}, "−1": {"guest": 0.91, "atom_that_it_replaces": 2.74, "nearest_neighbours": [{"element": "O", "count": 5, "mean_charge": -1.24, "in_the_perfect_crystal": -1.37}]}, "−3": {"guest": 0.92, "atom_that_it_replaces": 2.74, "nearest_neighbours": [{"element": "O", "count": 8, "mean_charge": -1.38, "in_the_perfect_crystal": -1.37}]}}}, "second_code": {"method": "Our DFT code repeated the stable states in r²SCAN as single points on VASP's structures and spins, with its own PAW files and its own energies of the elements. It then searched each for a lower electronic state, with the spin free and the atoms held. The structures, the band edges, any change in a larger supercell and any hydrogen-like estimate are taken from the first calculation, so those aren't checked.", "levels_above_valence_band": {"(+1/−1)": {"VASP_eV": 1.49, "dft_eV": 1.47, "difference_as_percent_of_the_gap": -0.2}, "(−1/−3)": {"VASP_eV": 1.57, "dft_eV": 1.59, "difference_as_percent_of_the_gap": 0.3}}, "formation_energy_from_the_elements_in_mid_gap": {"VASP_eV": 5.54, "dft_eV": 5.39, "difference_as_percent": -2.6}, "search_by_charge": {"+3": "It found no state more than 0.05 eV lower.", "+2": "It found no state more than 0.05 eV lower.", "+1": "It found no state more than 0.05 eV lower.", "−1": "It found no state more than 0.05 eV lower.", "−3": "It found no state more than 0.05 eV lower."}}, "g0w0": {"method": "Our DFT code ran G₀W₀ from r²SCAN, without spin–orbit coupling, on the host's own cell, with a k-mesh of 4×4×3, and on the defect's closed shells, with the supercell's 60 sites and one k-point. A closed shell's quasiparticle gives the level with the atoms held, and our own code corrects that for the cell's size, taking its charge as a point. VASP's energy of the relaxation that follows is added where an electron leaves, and subtracted where one arrives. A level that takes several electrons at once is the mean of its steps. These levels weren't converged in the cell's size or checked against measurements, and a d or f level can depend strongly on the functional from which G₀W₀ starts.", "host's_gap_eV": 6.73, "levels": {"(−1/−3)": {"r²SCAN's_level_as_percent_of_HSE06's_gap": 25, "no_value_in_G₀W₀": "Some of the charge went to a band."}}}}, "HSE06": {"method": {"name": "HSE06 supercell at one k-point, with the atoms relaxed from where r²SCAN left them after a search in PBEsol, and corrected for its size, with r²SCAN's changes of energy in a larger supercell of 144 atoms", "program": "Our DFT code, after the semilocal runs in VASP 6.6.1, with our own scripts for the search, the relaxations and the size correction", "known_error": "As it's run here, against 18 measured levels of s and p elements on a site (13 in Si or Ge), this method was 0.08 eV off on average, or 9% of the gap (36% at worst), and mostly too high, where guessing mid-gap is 32% off. That passed our mark. The tests of the method as it's run here weren't blind: the calculation, and our rules for which values count, were refined after results on those cases had been seen, though nothing was fitted to them."}, "values": {"host_band_gap_eV": 6.33, "stable_charges": null, "transition_levels": [{"charges": "+2/+1", "above_valence_band_eV": null, "below_conduction_band_eV": null}, {"charges": "+1/-1", "above_valence_band_eV": 1.63, "below_conduction_band_eV": 4.7}, {"charges": "-1/-3", "above_valence_band_eV": 1.75}]}}, "DD-RSH-CAM": {"method": {"name": "DD-RSH-CAM supercell at one k-point, with the atoms relaxed from where r²SCAN left them after a search in PBEsol, and corrected for its size, with r²SCAN's changes of energy in a larger supercell of 144 atoms", "program": "Our DFT code, after the semilocal runs in VASP 6.6.1, with our own scripts for the search, the relaxations and the size correction", "known_error": "As it's run here, against 16 measured levels of s and p elements on a site (13 in Si or Ge), this method was 0.10 eV off on average, or 10% of the gap (42% at worst), and mostly too high, where guessing mid-gap is 31% off. That passed our mark. It gave no value for 2 more. The tests of the method as it's run here weren't blind: the calculation, and our rules for which values count, were refined after results on those cases had been seen, though nothing was fitted to them."}, "values": {"host_band_gap_eV": 7.35, "stable_charges": null, "transition_levels": [{"charges": "+2/+1", "above_valence_band_eV": null, "below_conduction_band_eV": null}, {"charges": "+1/-1", "above_valence_band_eV": 2.34, "below_conduction_band_eV": 5.01}, {"charges": "-1/-3", "above_valence_band_eV": 2.42, "below_conduction_band_eV": 4.93}]}}}, "formation_energy_from_the_elements_in_mid_gap": {"about": "The guest comes from its element at 0 K, and any atom that it replaces returns to its own, so no compound limits their chemical potentials. The Fermi level is in the middle of HSE06's gap, and each method has its own lowest charge there. The elements have r²SCAN's structures and magnetic orders in each method, but for weak moments and moves worth under 0.05 eV, and any change that r²SCAN found in a larger supercell is added in each. Unless it's noted otherwise, the r²SCAN and rev-vdW-DF2 values are VASP's, shifted by our DFT code's difference from it on single points in r²SCAN. The HSE06 value comes from the same code and supercells as its levels, with no dispersion forces. The rev-vdW-DF2 value comes from single points in VASP on r²SCAN's structures and spins, at each charge within 0.5 eV of the lowest in r²SCAN. HSE06's and rev-vdW-DF2's formation energies haven't been checked against measurements. HSE06's value rests on elemental Hf, and a hybrid is poorly suited to a metal with partly filled d bands.", "r²SCAN": {"program": "VASP, shifted towards our DFT code", "charge": -3, "energy_eV": 5.39}, "HSE06": {"program": "our DFT code", "charge": -3, "energy_eV": 5.63, "by_charge_with_fermi_level_at_valence_band_top_eV": {"+1": 8.37, "−1": 11.64, "−3": 15.13}}, "rev-vdW-DF2": {"program": "VASP, shifted towards our DFT code", "charge": -3, "energy_eV": 4.95}, "agreement": {"on_the_sign": "they agree", "spread_eV": 0.68, "spread_as_percent_of_the_mean_size": 13}}, "explaining_quantities": {"about": "These are for the first supercell, and the charges that came out stable, except those whose energy is only an estimate. Each functional relaxes from the last one's structure, and stops once it's predicted to gain under 8 meV more (16 in r²SCAN, after its first step), so distances may be a few hundredths of an Å off its own minimum, or still the last one's. One k-point can split bonds that should be equal, by as much as 6% for a soft centre in a narrow gap, and so a splitting of that size doesn't show a real distortion. A guest's move off its site may be false too. Orbitals are Kohn–Sham ones at the supercell's one k-point, which misses the band edges, and count from that functional's own valence-band top with no correction for the cell's charge, so they aren't transition levels. The nearest atoms needn't all be bonded.", "host_band_edges_on_r²SCAN's_structure_with_the_mean_potentials_aligned": {"r²SCAN": {"valence_band_top_eV": 0.0, "conduction_band_bottom_eV": 5.25}, "HSE06": {"valence_band_top_eV": -0.68, "conduction_band_bottom_eV": 5.68}}, "host_static_permittivity_in_r²SCAN_principal_values": [16.7, 175.3, 175.3], "r²SCAN": {"moments_and_shares": "within VASP's atomic spheres", "nearest_atoms_of_the_replaced_atom_Å": {"O": [2.05, 2.05, 2.05, 2.05, 2.39, 2.39, 2.39, 2.39]}, "by_charge": {"+3": {"is_settled": false, "nearest_atoms_Å": {"O": [1.86, 1.92, 1.97, 2.03, 2.27, 2.27, 2.67], "Hf": [2.93]}, "largest_move_of_a_host_atom_Å": 1.27, "the_cell's_moment_μB": 2, "moment_on_the_guest_μB": 0.0, "highest_filled_orbital": {"eV": 0.07, "percent_on_the_guest": 0}, "lowest_empty_orbital": {"eV": 0.98, "percent_on_the_guest": 0}}, "+2": {"is_settled": false, "nearest_atoms_Å": {"O": [2.01, 2.05, 2.06, 2.06, 2.1, 2.19, 2.72, 3.08]}, "guest_off_its_site_Å": 0.45, "largest_move_of_a_host_atom_Å": 1.48, "the_cell's_moment_μB": 1, "moment_on_the_guest_μB": 0.0, "highest_filled_orbital": {"eV": 0.78, "percent_on_the_guest": 0}, "lowest_empty_orbital": {"eV": 2.41, "percent_on_the_guest": 0}}, "+1": {"is_settled": false, "nearest_atoms_Å": {"O": [1.99, 2.04, 2.05, 2.12, 2.45, 2.72, 2.83], "Hf": [3.18]}, "guest_off_its_site_Å": 0.48, "largest_move_of_a_host_atom_Å": 1.41, "the_cell's_moment_μB": 0, "highest_filled_orbital": {"eV": 0.11, "percent_on_the_guest": 0}, "lowest_empty_orbital": {"eV": 4.22, "percent_on_the_guest": 0}}, "-1": {"is_settled": false, "nearest_atoms_Å": {"O": [1.98, 1.99, 2.19, 2.2, 2.24, 2.56, 2.64, 2.65]}, "guest_off_its_site_Å": 0.36, "largest_move_of_a_host_atom_Å": 1.22, "the_cell's_moment_μB": 0, "highest_filled_orbital": {"eV": 0.1, "percent_on_the_guest": 0}, "lowest_empty_orbital": {"eV": 4.47, "percent_on_the_guest": 0}}, "-3": {"is_settled": false, "no_atom_moved_in_this_functional": true, "nearest_atoms_Å": {"O": [2.15, 2.15, 2.16, 2.17, 2.56, 2.57, 2.57, 2.58]}, "guest_off_its_site_Å": 0.01, "largest_move_of_a_host_atom_Å": 0.21, "the_cell's_moment_μB": 0, "highest_filled_orbital": {"eV": -0.07, "percent_on_the_guest": 0}, "lowest_empty_orbital": {"eV": 5.38, "percent_on_the_guest": 0}}}}, "HSE06": {"moments_and_shares": "Hirshfeld's and Voronoi's, in our DFT code", "nearest_atoms_of_the_replaced_atom_Å": {"O": [2.06, 2.06, 2.06, 2.06, 2.38, 2.38, 2.38, 2.38]}, "by_charge": {"+3": {"is_settled": false, "nearest_atoms_Å": {"O": [1.84, 1.9, 1.96, 2.01, 2.23, 2.28, 2.64], "Hf": [2.9]}, "guest_off_its_site_Å": 0.79, "largest_move_of_a_host_atom_Å": 1.25, "the_cell's_moment_μB": 2, "moment_on_the_guest_μB": 0.01, "highest_filled_orbital": {"eV": 0.09, "percent_on_the_guest": 0}, "lowest_empty_orbital": {"eV": 2.33, "percent_on_the_guest": 0}}, "+2": {"is_settled": false, "nearest_atoms_Å": {"O": [2.01, 2.03, 2.04, 2.05, 2.11, 2.19, 2.71, 3.12]}, "guest_off_its_site_Å": 0.45, "largest_move_of_a_host_atom_Å": 1.48, "the_cell's_moment_μB": 1, "moment_on_the_guest_μB": 0.0, "highest_filled_orbital": {"eV": 0.66, "percent_on_the_guest": 1}, "lowest_empty_orbital": {"eV": 3.93, "percent_on_the_guest": 0}}, "+1": {"is_settled": false, "nearest_atoms_Å": {"O": [1.98, 2.03, 2.03, 2.12, 2.42, 2.71, 2.8], "Hf": [3.17]}, "guest_off_its_site_Å": 0.48, "largest_move_of_a_host_atom_Å": 1.43, "the_cell's_moment_μB": 0, "highest_filled_orbital": {"eV": 0.11, "percent_on_the_guest": 0}, "lowest_empty_orbital": {"eV": 6.12, "percent_on_the_guest": 0}}, "-1": {"is_settled": false, "nearest_atoms_Å": {"O": [1.97, 1.99, 2.19, 2.2, 2.22, 2.54, 2.63, 2.63]}, "guest_off_its_site_Å": 0.35, "largest_move_of_a_host_atom_Å": 1.25, "the_cell's_moment_μB": 0, "highest_filled_orbital": {"eV": 0.07, "percent_on_the_guest": 0}, "lowest_empty_orbital": {"eV": 6.09, "percent_on_the_guest": 0}}, "-3": {"is_settled": false, "nearest_atoms_Å": {"O": [2.15, 2.16, 2.16, 2.17, 2.54, 2.55, 2.55, 2.56]}, "guest_off_its_site_Å": 0.01, "largest_move_of_a_host_atom_Å": 0.2, "the_cell's_moment_μB": 0, "highest_filled_orbital": {"eV": -0.04, "percent_on_the_guest": 0}, "lowest_empty_orbital": {"eV": 6.51, "percent_on_the_guest": 0}}}}, "DD-RSH-CAM": {"moments_and_shares": "Hirshfeld's and Voronoi's, in our DFT code", "nearest_atoms_of_the_replaced_atom_Å": {"O": [2.06, 2.06, 2.06, 2.06, 2.38, 2.38, 2.38, 2.39]}, "by_charge": {"+3": {"is_settled": false, "nearest_atoms_Å": {"O": [1.85, 1.9, 1.97, 2.01, 2.25, 2.27, 2.65], "Hf": [2.91]}, "guest_off_its_site_Å": 0.8, "largest_move_of_a_host_atom_Å": 1.25, "the_cell's_moment_μB": 2, "moment_on_the_guest_μB": 0.0, "highest_filled_orbital": {"eV": 0.07, "percent_on_the_guest": 0}, "lowest_empty_orbital": {"eV": 3.82, "percent_on_the_guest": 1}}, "+2": {"is_settled": false, "nearest_atoms_Å": {"O": [2.01, 2.03, 2.05, 2.06, 2.12, 2.22, 2.72], "Hf": [3.13]}, "guest_off_its_site_Å": 0.44, "largest_move_of_a_host_atom_Å": 1.5, "the_cell's_moment_μB": 1, "moment_on_the_guest_μB": 0.0, "highest_filled_orbital": {"eV": 0.61, "percent_on_the_guest": 1}, "lowest_empty_orbital": {"eV": 5.37, "percent_on_the_guest": 0}}, "+1": {"is_settled": false, "nearest_atoms_Å": {"O": [1.98, 2.03, 2.04, 2.11, 2.46, 2.76, 2.8], "Hf": [3.16]}, "guest_off_its_site_Å": 0.5, "largest_move_of_a_host_atom_Å": 1.42, "the_cell's_moment_μB": 0, "highest_filled_orbital": {"eV": 0.07, "percent_on_the_guest": 0}, "lowest_empty_orbital": {"eV": 7.24, "percent_on_the_guest": 0}}, "-1": {"is_settled": false, "nearest_atoms_Å": {"O": [1.97, 1.99, 2.2, 2.22, 2.23, 2.55, 2.63, 2.65]}, "guest_off_its_site_Å": 0.35, "largest_move_of_a_host_atom_Å": 1.28, "the_cell's_moment_μB": 0, "highest_filled_orbital": {"eV": 0.05, "percent_on_the_guest": 0}, "lowest_empty_orbital": {"eV": 7.31, "percent_on_the_guest": 1}}, "-3": {"is_settled": false, "nearest_atoms_Å": {"O": [2.16, 2.17, 2.17, 2.18, 2.55, 2.56, 2.56, 2.57]}, "guest_off_its_site_Å": 0.01, "largest_move_of_a_host_atom_Å": 0.21, "the_cell's_moment_μB": 0, "highest_filled_orbital": {"eV": -0.08, "percent_on_the_guest": 0}, "lowest_empty_orbital": {"eV": 7.53, "percent_on_the_guest": 0}}}}}, "structure": {"host": {"relaxed_in": "r²SCAN", "relaxed_by": "our DFT code", "origin_choice": 2, "cell": {"a": 3.576, "c": 5.202}, "sites": [["Hf", "2a", 0.75, 0.25, 0.75], ["O", "4d", 0.25, 0.25, 0.0538]], "starting_structure": "a calculated one from the Materials Project"}, "defect_in_r²SCAN": {"supercell_vectors_Å": [[3.576, 7.153, -5.202], [3.576, 7.153, 5.202], [7.153, -3.576, -5.202]], "the_16_nearest_atoms_from_the_guest_by_charge_Å": {"+3, not settled": [["O", 1.34, 0.65, -1.11], ["O", -0.46, -1.31, 1.33], ["O", -1.44, 1.11, 0.76], ["O", -0.5, -1.32, -1.46], ["O", -2.0, 0.97, -0.48], ["O", 1.52, 0.6, 1.58], ["O", -0.89, 2.31, 1.02], ["Hf", 1.29, -1.09, -2.39], ["Hf", -0.5, -2.92, 0.09], ["Hf", 3.04, 0.7, 0.02], ["Hf", 1.4, -1.13, 2.65], ["O", -0.32, 2.78, -1.56], ["O", 1.41, -2.88, -0.94], ["O", 3.11, -1.06, -1.39], ["Hf", 1.37, 2.29, -2.53], ["O", 1.55, -2.91, 1.64]], "+2, not settled": [["O", 0.09, 1.91, 0.59], ["O", 1.79, 0.36, -0.94], ["O", -0.11, -1.66, -1.22], ["O", -0.62, 1.25, 1.52], ["O", -0.09, -1.42, 1.54], ["O", -1.84, 0.38, -1.13], ["O", 1.95, 0.45, 1.85], ["O", 0.11, 1.8, -2.49], ["Hf", 1.67, -1.52, -2.16], ["Hf", 0.05, -3.13, 0.46], ["Hf", -1.72, -1.3, -2.45], ["Hf", 3.4, 0.43, 0.25], ["Hf", -3.44, 0.31, 0.14], ["Hf", 1.73, -1.28, 2.79], ["O", -3.14, -1.31, 1.39], ["Hf", -1.97, 2.15, -2.35]], "+1, not settled": [["O", -1.84, -0.59, 0.48], ["O", 1.74, -0.28, -1.04], ["O", -0.27, 1.5, -1.37], ["O", -0.4, 1.58, 1.36], ["O", 1.72, -0.4, 1.7], ["O", -0.34, -2.31, -1.39], ["O", -2.02, -0.39, 1.95], ["Hf", -0.31, 3.17, 0.09], ["Hf", 1.55, 1.32, -2.51], ["Hf", 1.27, 1.33, 2.7], ["Hf", 3.3, -0.51, 0.22], ["O", 0.67, -3.05, 1.31], ["Hf", 1.49, -2.14, -2.3], ["Hf", -1.96, 1.47, -2.46], ["O", -1.74, -0.39, -3.15], ["O", 1.47, 3.23, -1.0]], "-1, not settled": [["O", 1.52, 0.05, -1.27], ["O", -1.99, 0.03, 0.05], ["O", -0.25, -1.89, 1.08], ["O", -0.31, 1.92, 1.03], ["O", 1.72, -0.02, 1.43], ["O", -0.34, -1.85, -1.74], ["O", -0.37, 1.96, -1.73], ["O", -2.17, 0.06, 1.52], ["Hf", 3.25, 0.02, -0.22], ["Hf", 1.43, 1.73, 2.41], ["Hf", 1.44, -1.78, 2.46], ["Hf", -0.37, -3.4, -0.22], ["Hf", 1.47, -1.63, -2.7], ["Hf", 1.41, 1.81, -2.68], ["Hf", -0.38, 3.51, -0.18], ["Hf", -2.06, -1.83, 2.51]], "-3, not settled": [["O", -0.02, 1.82, 1.13], ["O", 0.02, -1.83, 1.14], ["O", -1.83, -0.01, -1.15], ["O", 1.84, 0.02, -1.15], ["O", -1.99, 0.0, 1.62], ["O", 1.99, 0.0, 1.62], ["O", 0.01, -1.98, -1.63], ["O", 0.0, 1.99, -1.64], ["Hf", -3.46, 0.04, -0.01], ["Hf", 0.04, 3.46, 0.0], ["Hf", -0.04, -3.47, 0.0], ["Hf", 3.47, -0.04, -0.01], ["Hf", 1.71, 1.76, 2.61], ["Hf", -1.7, -1.76, 2.61], ["Hf", -1.76, 1.7, -2.63], ["Hf", 1.76, -1.7, -2.62]]}}}, "notes": {"on all the methods": ["Charges from +3 to −3 were calculated, in a supercell of 60 atoms whose images lie 9.5 Å apart. There, at one mean-value k-point, away from Γ, VASP relaxed 91 defect structures with PBEsol, and then, with r²SCAN, the best at each charge that the defect held. A relaxation stops, often at its first step in the second functional, once it is predicted to gain under 4 meV more in the first or 8 meV in the second (16 after its first step), and that gain is counted. One that runs out of steps may have up to 50 meV left. The size correction (after Kumagai and Oba) uses a static permittivity of 17 to 175 by axis. Of the structures in PBEsol, 28 began from random distortions, at charges of +2, −1 and −3, and 14 of these came to no usable end. Where PBEsol left other forms near the best there, the lowest few were relaxed in r²SCAN too. Next, one in PBEsol began from the best structure of a nearby charge. Last, at +1 and −1, 26 in PBEsol began with two of the host's O atoms joined, which led to a lower state at a charge of +1 and 0. That stage, with its finds carried to nearby charges, lowered the first supercell's own state by 0.72 eV at +1 and 0.14 eV at 0. Since the first supercell's size can decide between close structures, four more of them, at charges of −1 and −3, were relaxed in r²SCAN in a larger one too. No clearly lower state came of that. Afterwards the best structure was relaxed again in r²SCAN with another net moment: 2 μB at +3. Such starting structures were picked by the spins that a hybrid or a second code had found in a first pass, by close d orbitals, or by the next charge's new spin. That gave a lower state, in the first supercell by 1.65 eV at +3 (from 0 to 2 μB).", "This Li has no valence electron left to give once the defect's charge is −3, so at −1 and +1 the further holes are on the host's atoms.", "At a charge of +2 the larger supercell changed the energy by far more than is usual, so the two cells may have relaxed to different structures, and the energies and levels there are less sure.", "Only the nearest neighbours are listed, so longer bonds may be left out.", "Every value leaves out spin–orbit coupling, which in r²SCAN hardly changes the host's gap.", "The host was relaxed with its symmetry kept. On a coarser k-mesh that both codes took, VASP's gap with the supercell's PAW files differs from our DFT code's in HSE06 by −0.059 eV (−0.9%), and in DD-RSH-CAM by −0.156 eV (−2.1%). The conduction-band bottom is set by our DFT code's gap, so depths below it from VASP's cells would change by as much against VASP's own.", "DD-RSH-CAM's share of exact exchange comes from the electronic permittivity in r²SCAN, and wasn't made self-consistent. Fitted to the screening in the random-phase approximation on r²SCAN's bands, its inverse range is 1.53 Å⁻¹.", "The search can still miss a lower structure. In 91 settled defects of a random sample, twelve further random starting structures at each charge that they held lowered the least energy at some Fermi level by over 0.1 eV in 11, in r²SCAN's first supercell. The median of those falls was 0.4 eV (17% of the gap), and the largest 1.9 eV. Counting unstable charges too, 27 of 424 states fell by over 0.1 eV. This record's values include no such further random structures.", "At a charge of 0, the search's last stage replaced its earlier state, for a gain of under 0.5 eV. That earlier state could still be the lower in a larger supercell or a hybrid.", "To scale any error here, 0.1 eV is 1.6% of this crystal's gap in HSE06. The tests and other runs of ours that the methods' notes cite mostly used earlier builds of the programs."], "on r²SCAN": ["Aligned by the mean electrostatic potential, HSE06's valence-band top lies 0.68 eV below r²SCAN's, and its conduction-band bottom 0.43 eV above r²SCAN's, whose gap is 5.25 eV with the supercell's settings. Unless it is said below, a deep level stays put while those edges move, so its depth changes by that edge's shift.", "With r²SCAN, VASP also relaxed the states that are stable or nearly so in a larger supercell, of 144 atoms whose images lie 12.6 Å apart, and corrected them likewise. That changed their energies by +0.04 eV at +3, +0.67 eV at +2, −0.16 eV at +1, −0.06 eV at 0, −0.27 eV at −1, −0.01 eV at −2 and +0.06 eV at −3. The results include those changes, while the structures are the first cell's. Any other charge takes the change of the nearest one that was repeated. Counting from the valence-band top, the first cell alone gave (+2/−3) at 1.50 eV. Not all of that is settled. A still larger cell might move (+3/+2), (+2/+1) and (−1/−3) by up to as much again, either way.", "The level (+1/−1) takes more than one electron at once (negative U), and there the charge 0 lies 0.51 eV higher. The level (−1/−3) takes more than one electron at once (negative U), and there the charge −2 lies 0.55 eV higher.", "At a charge of −3, it has 8 O at 2.15 to 2.58 Å, where Hf had 8 O at 2.06 to 2.39 Å. At a charge of −1, it has 6 O at 1.98 to 2.56 Å, where Hf had 8 O at 2.06 to 2.39 Å (of which 2 O are now 2.65 Å away), and lies 0.4 Å off the site, and one O atom has moved 1.2 Å off its site, and two O have formed a bond of 1.49 Å. At a charge of +1, it has 5 O at 1.99 to 2.45 Å, where Hf had 8 O at 2.06 to 2.39 Å (of which 3 O are now 2.72 to 3.39 Å away), and lies 0.5 Å off the site, and 2 O atoms have moved 1.3 to 1.4 Å off their sites, and two O have formed a bond of 1.48 Å. At a charge of +2, with one unpaired electron and 84% of the atoms' spin on two O, it has 6 O at 2.01 to 2.19 Å, where Hf had 8 O at 2.06 to 2.39 Å (of which 2 O are now 2.72 to 3.08 Å away), and lies 0.4 Å off the site, and 2 O atoms have moved 1.2 to 1.5 Å off their sites, and two O have formed a bond of 1.34 Å. At a charge of +3, with two unpaired electrons and 49% of the atoms' spin on two O, it has 5 O at 1.86 to 2.27 Å, where Hf had 8 O at 2.06 to 2.39 Å (of which 3 O are now 2.27 to 3.20 Å away), and lies 0.8 Å off the site, and one O atom has moved 1.3 Å towards the defect's site, and two O have formed a bond of 1.35 Å.", "The following capture's numbers are only for information, and aren't settled, since the energy of one of its two charges isn't. At a charge of +2 the defect can capture an electron from the conduction-band bottom, which frees 5.61 eV. The atoms then rearrange, by 19.8 amu^½ Å in mass-weighted distance, and give 2.84 eV to phonons, so the emission peaks at 2.77 eV. That relaxation includes its change of +0.33 eV from the first supercell to the larger one in r²SCAN, since that cell changed the two charges' energies unequally. Of the first supercell's 2.51 eV, 0.32 eV is the correction for the cell's size, mostly for the ions' polarisation beyond it. The motion and its forces are only those within the cell. An atom moves by 1.5 Å or more, even to the nearest copy of the final structure. Any error in HSE06's gap passes into these energies. So this capture's relaxation may include a step from one well to another, which one pair of parabolas doesn't describe, and no phonon energy, Huang–Rhys factor, barrier or width is given. The two charges' structures weren't found in matching places and orientations, and copies that are alike in the crystal can differ in energy in this supercell at its one k-point. So the final state was relaxed again from its copy nearest the initial structure, and ended 0.33 eV higher. The relaxation above is to the state as first found, and is unsure by at least that difference, which is 12% of it.", "At a charge of +3 the search's last stage found a form 0.4 eV lower in PBEsol. It isn't counted, since it moved atoms too far out for this cell, may have distorted the crystal as a whole, or didn't settle in r²SCAN, so such a state isn't ruled out, and the energy and levels at that charge may be off by as much. The search stops at a charge of +3, though the defect may have more electrons to lose. So a level may be missing, and the formation energy too high where the Fermi level is low.", "At a charge of +3 a lower form was found that couldn't be counted, so its energy and levels aren't settled. A form at a charge of +3, which couldn't be counted, may leave +2 unstable, so the energy and levels at +2 aren't settled.", "These numbers aren't settled, and are only for information. The charges that came out stable are +3, +2, +1, −1 and −3. With the Fermi level at the valence-band top, the formation energy came out at 1.27 eV at a charge of +3 and 1.83 eV at +2. Counted from the valence-band top, the runs put the level (+3/+2) at 0.57 eV and the level (+2/+1) at 0.76 eV.", "O₂ is taken as no richer than at 1000 K and 1 bar, and all else is at 0 K. With the Fermi level less than 3.46 eV below the conduction-band bottom its energy is below zero, so it would form until it had pushed the Fermi level back.", "HSE06 often makes so wide a gap too narrow, by a few tenths of an eV or, in the widest, by over 2 eV, so levels may lie further from one edge or both than is given, and one just inside the true gap may be missed. The edges' error also passes into the formation energies of charged states, and of those with a shallow or localised carrier.", "The chemical potentials rest on energies at 0 K in r²SCAN, by our DFT code, of the elements, the host and any competing phases, each relaxed within its symmetry and searched for lower magnetic states in small cells. Those phases were picked from lists of known and predicted crystals by earlier calculations and learned potentials' estimates, so one may have been missed. Unmeasured cells that seem to be only the host with a little of the guest weren't counted.", "The potentials depend on a compound of which our lists have no measured structure. If it isn't really so stable, the defect would usually cost less.", "Between the charges +3 and +2 this Li's Bader charge changes by only 0.01 e, so the carriers that make that difference probably lie mostly on the host's atoms.", "Between the charges +2 and +1 this Li's Bader charge changes by only 0.01 e, so the carriers that make that difference probably lie mostly on the host's atoms.", "Between the charges +1 and −1 this Li's Bader charge changes by only 0.01 e, so the carriers that make that difference probably lie mostly on the host's atoms.", "Between the charges −1 and −3 this Li's Bader charge changes by only 0.01 e, so the carriers that make that difference probably lie mostly on the host's atoms."], "on HSE06": ["Our DFT code then relaxed the perfect cell and eight of the defect's structures in HSE06, on the same lattice. The perfect cell's atoms moved by up to 0.02 Å, which gained 0.04 eV, and the defect's structures were given the same moves beforehand. The valence-band top and the gap of 6.33 eV are HSE06's by our DFT code for the crystal's own cell, whose atoms were relaxed likewise, but on a k-mesh and with its symmetry kept. That narrowed the gap by 0.03 eV.", "The study in r²SCAN has these doubts. At a charge of +3 a lower form was found that couldn't be counted, so its energy and levels aren't settled. A form at a charge of +3, which couldn't be counted, may leave +2 unstable, so the energy and levels at +2 aren't settled. The hybrid started only from its structures, so a level beside a charge of +3 and +2 isn't settled here either.", "At a charge of +3 the last holes include some on the host's atoms, up to 3.8 Å from the guest. Their level of 0.60 eV is hardly deeper, if at all, than that of a hole in the perfect crystal, which we estimate at 0.54 eV. So that charge isn't counted. Whether a charge more positive than +2 is stable isn't known.", "At each structure's end our DFT code searched for a lower electronic state, with the net spin free. The atoms were held in that search, so it can miss a state that is lower only once they have moved. For the states that count it found none more than 0.03 eV lower.", "With r²SCAN, VASP also relaxed the states that are stable or nearly so in a larger supercell, of 144 atoms whose images lie 12.6 Å apart, and corrected them likewise. That changed their energies by +0.04 eV at +3, +0.67 eV at +2, −0.16 eV at +1, −0.06 eV at 0, −0.27 eV at −1, −0.01 eV at −2 and +0.06 eV at −3. HSE06 wasn't run in that cell, and its energies at those charges are given the same changes. A still larger cell might move a level by up to as much again, either way. Any other charge takes the change of the nearest one that was repeated.", "As the Fermi level rises through the gap, the defect's charge seems to go from +3 to +2, then +1, then −1, then −3. (+3/+2) isn't settled, and came out 0.60 eV above the valence-band top and 5.73 eV below the conduction-band bottom. (+2/+1) isn't settled, and came out 0.92 eV above the valence-band top and 5.41 eV below the conduction-band bottom. (+1/−1) lies 1.63 eV above the valence-band top and 4.70 eV below the conduction-band bottom. It takes more than one electron at once (negative U), and there the charge −2 lies 0.80 eV higher.", "Counting from the valence-band top, the study from r²SCAN's energies, in HSE06's gap of 6.37 eV on r²SCAN's structure, has (+3/+2) at 0.57 eV; (+2/+1) at 0.76 eV; (+1/−1) at 1.49 eV; (−1/−3) at 1.57 eV. Not all of that study's levels are settled.", "At a charge of −3, it has 8 O at 2.15 to 2.56 Å, where Hf had 8 O at 2.07 to 2.38 Å. At a charge of −1, it has 6 O at 1.97 to 2.54 Å, where Hf had 8 O at 2.07 to 2.38 Å (of which 2 O are now 2.63 Å away), and lies 0.4 Å off the site, and one O atom has moved 1.2 Å off its site, and two O have formed a bond of 1.46 Å. At a charge of +1, it has 5 O at 1.98 to 2.42 Å, where Hf had 8 O at 2.07 to 2.38 Å (of which 3 O are now 2.71 to 3.41 Å away), and lies 0.5 Å off the site, and 2 O atoms have moved 1.3 to 1.4 Å off their sites, and two O have formed a bond of 1.43 Å. At a charge of +2, with one unpaired electron and 89% of the atoms' spin on two O, it has 6 O at 2.01 to 2.19 Å, where Hf had 8 O at 2.07 to 2.38 Å (of which 2 O are now 2.71 to 3.12 Å away), and lies 0.4 Å off the site, and 2 O atoms have moved 1.3 to 1.5 Å off their sites, and two O have formed a bond of 1.30 Å. At a charge of +3, with two unpaired electrons and 56% of the atoms' spin on two O, it has 5 O at 1.84 to 2.23 Å, where Hf had 8 O at 2.07 to 2.38 Å (of which 3 O are now 2.28 to 3.24 Å away), and lies 0.8 Å off the site, and one O atom has moved 1.2 Å towards the defect's site, and two O have formed a bond of 1.31 Å.", "The defect's own relaxation in HSE06 gained 0.16 eV at +3, 0.09 eV at +2, 0.10 eV at +1, 0.07 eV at 0, 0.05 eV at −1, 0.03 eV at −2 and 0.01 eV at −3.", "The following capture's numbers are only for information, and aren't settled, since its level isn't. At a charge of +2 the defect can capture an electron from the conduction-band bottom, which frees 5.41 eV. The atoms then rearrange, by 19.7 amu^½ Å in mass-weighted distance, and give 2.90 eV to phonons, so the emission peaks at 2.51 eV. That relaxation includes its change of +0.33 eV from the first supercell to the larger one in r²SCAN, since that cell changed the two charges' energies unequally. Of the first supercell's 2.57 eV, 0.36 eV is the correction for the cell's size, mostly for the ions' polarisation beyond it. The motion and its forces are only those within the cell. An atom moves by 1.5 Å or more, even to the nearest copy of the final structure. Any error in HSE06's gap passes into these energies. So this capture's relaxation may include a step from one well to another, which one pair of parabolas doesn't describe, and no phonon energy, Huang–Rhys factor, barrier or width is given. The two charges' structures weren't found in matching places and orientations, and copies that are alike in the crystal can differ in energy in this supercell at its one k-point. So the final state was relaxed again from its copy nearest the initial structure, and ended 0.27 eV higher. The relaxation above is to the state as first found, and is unsure by at least that difference, which is 9% of it.", "At a charge of +3 the search's last stage found a form 0.4 eV lower in PBEsol. It isn't counted, since it moved atoms too far out for this cell, may have distorted the crystal as a whole, or didn't settle in r²SCAN, so such a state isn't ruled out, and the energy and levels at that charge may be off by as much. The search stops at a charge of +3, though the defect may have more electrons to lose. So a level may be missing where the Fermi level is low.", "HSE06 often makes so wide a gap too narrow, by a few tenths of an eV or, in the widest, by over 2 eV, so levels may lie further from one edge or both than is given, and one just inside the true gap may be missed.", "The search can miss holes that are trapped on separate anions, and the hybrid was given a further start for them only where its notes say so, on one choice of atoms. So a state with several holes may lie lower than any here, by some tenths of an eV or more, which would move or add levels on the valence band's side."], "on DD-RSH-CAM": ["Our DFT code then relaxed the perfect cell and eight of the defect's structures in DD-RSH-CAM, on the same lattice. The perfect cell's atoms moved by up to 0.02 Å, which gained 0.02 eV, and the defect's structures were given the same moves beforehand. The valence-band top and the gap of 7.35 eV are DD-RSH-CAM's by our DFT code for the crystal's own cell, whose atoms were relaxed likewise, but on a k-mesh and with its symmetry kept. That narrowed the gap by 0.01 eV. DD-RSH-CAM's share of exact exchange falls from 100% at short range to 21% at long range, which is the inverse of the crystal's electronic permittivity, and is half way between at 0.3 Å. Where a band edge is made of d levels whose shell isn't full, DD-RSH-CAM's gap can be far too wide: by 1 to 3 eV in the monoxides from MnO to NiO (Liu et al., 2020, J. Phys.: Condens. Matter 32, 015502). In our tests it is 0.7 eV too wide in TiO₂, whose shell is empty, and in LiCoO₂, whose cobalt has no moment, it is 6.5 eV where HSE06 gives 4.2.", "The study in r²SCAN has these doubts. At a charge of +3 a lower form was found that couldn't be counted, so its energy and levels aren't settled. A form at a charge of +3, which couldn't be counted, may leave +2 unstable, so the energy and levels at +2 aren't settled. The hybrid started only from its structures, so a level beside a charge of +3 and +2 isn't settled here either.", "At a charge of +3 the last holes include some on the host's atoms, up to 3.8 Å from the guest. Their level of 1.34 eV is hardly deeper, if at all, than that of a hole in the perfect crystal, which we estimate at 1.33 eV. So that charge isn't counted. Whether a charge more positive than +2 is stable isn't known.", "At each structure's end our DFT code searched for a lower electronic state, with the net spin free. The atoms were held in that search, so it can miss a state that is lower only once they have moved. For the states that count it found none more than 0.03 eV lower.", "With r²SCAN, VASP also relaxed the states that are stable or nearly so in a larger supercell, of 144 atoms whose images lie 12.6 Å apart, and corrected them likewise. That changed their energies by +0.04 eV at +3, +0.67 eV at +2, −0.16 eV at +1, −0.06 eV at 0, −0.27 eV at −1, −0.01 eV at −2 and +0.06 eV at −3. DD-RSH-CAM wasn't run in that cell, and its energies at those charges are given the same changes. A still larger cell might move a level by up to as much again, either way. Any other charge takes the change of the nearest one that was repeated.", "As the Fermi level rises through the gap, the defect's charge seems to go from +3 to +2, then +1, then −1, then −3. (+3/+2) isn't settled, and came out 1.34 eV above the valence-band top and 6.01 eV below the conduction-band bottom. (+2/+1) isn't settled, and came out 1.53 eV above the valence-band top and 5.82 eV below the conduction-band bottom. (+1/−1) lies 2.34 eV above the valence-band top and 5.01 eV below the conduction-band bottom. It takes more than one electron at once (negative U), and there the charge 0 lies 0.55 eV higher. (−1/−3) lies 2.42 eV above the valence-band top and 4.93 eV below the conduction-band bottom. It takes more than one electron at once (negative U), and there the charge −2 lies 0.66 eV higher.", "Counting from the valence-band top, the study from r²SCAN's energies, in HSE06's gap of 6.4 eV, has (+3/+2) at 0.57 eV; (+2/+1) at 0.76 eV; (+1/−1) at 1.49 eV; (−1/−3) at 1.57 eV. That puts (+3/+2) 5.80 eV, (+2/+1) 5.61 eV, (+1/−1) 4.88 eV and (−1/−3) 4.79 eV below HSE06's conduction-band bottom. Not all of that study's levels are settled.", "At a charge of −3, it has 8 O at 2.16 to 2.57 Å, where Hf had 8 O at 2.07 to 2.38 Å. At a charge of −1, it has 6 O at 1.97 to 2.55 Å, where Hf had 8 O at 2.07 to 2.38 Å (of which 2 O are now 2.63 to 2.65 Å away), and lies 0.3 Å off the site, and one O atom has moved 1.3 Å off its site, and two O have formed a bond of 1.43 Å. At a charge of +1, it has 5 O at 1.98 to 2.46 Å, where Hf had 8 O at 2.07 to 2.38 Å (of which 3 O are now 2.76 to 3.45 Å away), and lies 0.5 Å off the site, and 2 O atoms have moved 1.3 to 1.4 Å off their sites, and two O have formed a bond of 1.41 Å. At a charge of +2, with one unpaired electron and 92% of the atoms' spin on two O, it has 6 O at 2.01 to 2.22 Å, where Hf had 8 O at 2.07 to 2.38 Å (of which 2 O are now 2.72 to 3.13 Å away), and lies 0.4 Å off the site, and 2 O atoms have moved 1.3 to 1.5 Å off their sites, and two O have formed a bond of 1.29 Å. At a charge of +3, with two unpaired electrons and 61% of the atoms' spin on two O, it has 5 O at 1.85 to 2.25 Å, where Hf had 8 O at 2.07 to 2.38 Å (of which 3 O are now 2.27 to 3.25 Å away), and lies 0.8 Å off the site, and one O atom has moved 1.3 Å towards the defect's site, and two O have formed a bond of 1.29 Å.", "The defect's own relaxation in DD-RSH-CAM gained 0.26 eV at +3, 0.13 eV at +2, 0.14 eV at +1, 0.09 eV at 0, 0.06 eV at −1, 0.12 eV at −2 and 0.01 eV at −3.", "The following capture's numbers are only for information, and aren't settled, since its level isn't. At a charge of +2 the defect can capture an electron from the conduction-band bottom, which frees 5.82 eV. The atoms then rearrange, by 19.6 amu^½ Å in mass-weighted distance, and give 3.12 eV to phonons, so the emission peaks at 2.69 eV. That relaxation includes its change of +0.33 eV from the first supercell to the larger one in r²SCAN, since that cell changed the two charges' energies unequally. Of the first supercell's 2.79 eV, 0.37 eV is the correction for the cell's size, mostly for the ions' polarisation beyond it. The motion and its forces are only those within the cell. An atom moves by 1.5 Å or more, even to the nearest copy of the final structure. Any error in DD-RSH-CAM's gap passes into these energies. So this capture's relaxation may include a step from one well to another, which one pair of parabolas doesn't describe, and no phonon energy, Huang–Rhys factor, barrier or width is given. The two charges' structures weren't found in matching places and orientations, and copies that are alike in the crystal can differ in energy in this supercell at its one k-point. So the final state was relaxed again from its copy nearest the initial structure, and ended 0.28 eV higher. The relaxation above is to the state as first found, and is unsure by at least that difference, which is 9% of it.", "At a charge of +3 the search's last stage found a form 0.4 eV lower in PBEsol. It isn't counted, since it moved atoms too far out for this cell, may have distorted the crystal as a whole, or didn't settle in r²SCAN, so such a state isn't ruled out, and the energy and levels at that charge may be off by as much. The search stops at a charge of +3, though the defect may have more electrons to lose. So a level may be missing where the Fermi level is low.", "The search can miss holes that are trapped on separate anions, and the hybrid was given a further start for them only where its notes say so, on one choice of atoms. So a state with several holes may lie lower than any here, by some tenths of an eV or more, which would move or add levels on the valence band's side."]}, "run_times": ["HSE06 single point, with a search for lower states, in our DFT code, 2 runs (60 atoms): 110 to 315 s each on 8 vCPUs (AMD EPYC).", "HSE06 relaxation, with a search for lower states, in our DFT code, 10 runs (60 atoms): 214 to 3,039 s each on 8 vCPUs (AMD EPYC, Intel Xeon).", "HSE06 band edges of the host in our DFT code (6 atoms): 10 s on 16 vCPUs (AMD EPYC).", "HSE06 relaxation of the host's own cell in our DFT code (6 atoms): 26 s on 8 vCPUs (Intel Xeon).", "HSE06 band edges of the host in our DFT code (6 atoms): 33 s on 8 vCPUs (Intel Xeon).", "DD-RSH-CAM single point, with a search for lower states, in our DFT code, 2 runs (60 atoms): 203 to 823 s each on 8 vCPUs (AMD EPYC, Intel Xeon).", "DD-RSH-CAM relaxation, with a search for lower states, in our DFT code, 10 runs (60 atoms): 326 to 3,295 s each on 8 vCPUs (AMD EPYC, Intel Xeon).", "DD-RSH-CAM band edges of the host in our DFT code (6 atoms): 11 s on 16 vCPUs (AMD EPYC).", "DD-RSH-CAM relaxation of the host's own cell in our DFT code (6 atoms): 35 s on 8 vCPUs (AMD EPYC).", "DD-RSH-CAM band edges of the host in our DFT code (6 atoms): 24 s on 8 vCPUs (AMD EPYC).", "HSE06 single point of a reference in our DFT code, 2 runs (1 to 2 atoms): 10 to 61 s each on 8 vCPUs (AMD EPYC).", "r²SCAN single point, with a search for lower states, in our DFT code, 6 runs (60 atoms): 43 to 108 s each on 8 vCPUs (AMD EPYC, Intel Xeon).", "r²SCAN single point of a reference in our DFT code, 2 runs (1 to 2 atoms): 3 to 7 s each on 8 vCPUs (AMD EPYC).", "G₀W₀ of the host in our DFT code (6 atoms): 6 s on 16 vCPUs (AMD EPYC).", "G₀W₀ of a doped supercell in our DFT code, 2 runs (60 atoms): 43 to 108 s each on 16 vCPUs (AMD EPYC)."]}